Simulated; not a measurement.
{"formula": "LaZrSb2", "space_group": "R-3m", "property": "plasma frequency and Fermi velocity", "method": {"name": "r²SCAN+rVV10", "program": "The DFT code and BoltzTraP2 26.3.1", "known_error": "In our tests on 28 metals, its plasma frequencies missed the measured ones by 13% in the median and were mostly too high, most of all in the magnets Fe and FeSn, at 1.7 and 2.6 times the measured."}, "notes": ["BoltzTraP2 interpolated the bands from 208 irreducible k-points. The sums over the Fermi surface are at 300 K, without spin–orbit coupling. The plasma frequency is Drude's, unscreened. All electrons are taken to have one mean free path λ, which isn't calculated. Correlations that make electrons heavier are left out."], "structure": {"cell": {"a": 4.322, "c": 21.561}, "sites": [["La", "3a", 0, 0, 0], ["Zr", "3b", 0, 0, 0.5], ["Sb", "6c", 0, 0, 0.2404]], "relaxed_in": "r²SCAN+rVV10", "starting_structure": "a calculated one from the Alexandria database"}, "values": {"plasma_frequency_eV": 3.72, "rms_fermi_velocity_1e5_m_per_s": 5.2, "resistivity_times_mean_free_path_1e-16_ohm_m2": 19.5, "lowest_plasma_frequency_eV": 3.64, "highest_plasma_frequency_eV": 3.76, "resistivity_times_mean_free_path_along_best_axis_1e-16_ohm_m2": 19.1, "resistivity_times_mean_free_path_along_worst_axis_1e-16_ohm_m2": 20.2}, "ground_state": {"method": "r²SCAN+rVV10", "program": "dft", "energy_above_hull_meV_per_atom": 57, "magnetic_order": "none"}, "notes_on_the_results": {"notes": ["The plasma frequency is 3.76 eV in the ab plane and 3.64 along c, with a root mean square of 3.72. On their own k-mesh, these sums have 0.57 states per eV and atom at the Fermi level.", "The resistivity times λ is 19.1 × 10⁻¹⁶ Ω m² in the ab plane and 20.2 along c, with a harmonic mean of 19.5."]}, "run_times": {"this_property": ["r²SCAN+rVV10 single point with band energies, 2 runs (4 atoms, 400 k-points): 13 s (bands at 88 k-points) and 13 s (bands at 208 k-points) on 4 vCPUs (AMD EPYC).", "r²SCAN+rVV10 single point with band energies (4 atoms, 400 k-points, bands at 320 k-points): 7 s on 16 vCPUs (AMD EPYC).", "BoltzTraP2, band interpolation and Boltzmann transport, 2 runs (4 atoms, 6 bands): 4 s (88 irreducible k-points) and 4 s (208 irreducible k-points) on 4 vCPUs (AMD EPYC).", "Together these used 4.1 vCPU-minutes."]}}